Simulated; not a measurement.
{"formula": "ScAg", "space_group": "Pm-3m", "property": "Bader charges", "method": {"name": "r²SCAN, with Bader's analysis of the density", "program": "our DFT code", "known_error": "In our tests on over 100 crystals, our DFT code's and VASP's mean charges of an element differed by 0.01 e in the median, and by about 0.3 e at most, in perchlorates, where our DFT code's match a calculation with all the electrons."}, "notes": ["A Bader charge is not an oxidation state: in a salt it's usually smaller, and in an alloy it also counts how the atoms share the space.", "Our own script averages the atoms' charges, and gives any maximum of the density on a bond between two like atoms of a non-metal or metalloid to those atoms.", "Electrons between the atoms, as in an electride, count as an atom's unless the density has a maximum there."], "values": {"mean_charges_e": {"Sc": 1.55, "Ag": -1.55}, "mean_basin_volumes_Å3": {"Sc": 12.1, "Ag": 27.7}}, "structure": {"cell": {"a": 3.415}, "sites": [["Sc", "1a", 0, 0, 0], ["Ag", "1b", 0.5, 0.5, 0.5]], "relaxed_in": "r²SCAN", "starting_structure": "a calculated one from the Open Quantum Materials Database"}, "ground_state": {"method": "r²SCAN", "program": "our DFT code", "energy_above_hull_meV_per_atom": 0, "magnetic_order": "none"}, "notes_on_the_results": {"notes": ["The remaining notes are on the crystal's structure and ground state.", "The crystal's relaxation began in space group Pmma with 4 atoms in the primitive cell, and ended within 0.03 Å of the higher symmetry of space group Pm-3m."]}, "run_times": {"this_property": ["Our DFT code, r²SCAN single point with Bader charges (2 atoms, 5,324 k-points): 4 s on 4 vCPUs (AMD EPYC)."]}}